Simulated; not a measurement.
{"formula": "Bi4FeS7", "space_group": "C2/m", "property": "band gap and magnetic moments under pressure", "method": {"name": "r²SCAN, from cells of slightly less and more volume with the shape and atoms relaxed, at 0 K", "program": "dft", "known_error": "In our tests of r²SCAN on nine mostly stiff crystals without moments, the gap's dE/d ln V was on average 1.0 eV from the measured one and its dE/dP 7 meV per GPa, though a soft crystal's error per GPa can be many times that, and those tests say nothing of a magnet's slopes."}, "notes": ["The remaining notes are on the crystal's structure and ground state.", "r²SCAN's large moments can open a gap in a chalcogenide or pnictide of Fe, Co or Ni that is really a metal, as FeSe is, though a real gap may also be over twice as wide.", "r²SCAN can choose the wrong magnetic order, or give one to a crystal that really has none."], "caution": "Some of these results are doubtful; see the notes after them.", "structure": {"cell": {"a": 12.75, "b": 3.985, "c": 11.936, "beta": 104.33}, "sites": [["Bi", "4i", 0.1202, 0, 0.4233], ["Bi", "4i", 0.3175, 0, 0.1563], ["Fe", "2a", 0, 0, 0], ["S", "2d", 0, 0.5, 0.5], ["S", "4i", 0.0306, 0, 0.8103], ["S", "4i", 0.2535, 0, 0.6395], ["S", "4i", 0.3534, 0, 0.9505]], "relaxed_in": "r²SCAN", "starting_structure": "a measured one from the Crystallography Open Database"}, "values": {"gap_slope_with_pressure_meV_per_GPa": 7.6, "gap_slope_with_log_volume_eV": -0.29, "least_direct_gap_slope_with_log_volume_eV": -0.92, "log_moment_slope_with_log_volume": 0.07, "hydrostatic_bulk_modulus_GPa": 37.4}, "ground_state": {"method": "r²SCAN", "program": "dft", "energy_above_hull_meV_per_atom": 31, "band_gap_eV": 0.63, "band_gap_with_spin_orbit_eV": 0.0, "magnetic_order": "antiferromagnetic"}, "notes_on_the_results": {"notes": ["With 2% less and more volume (steps of 0.02 in ln V), and the shape and atoms relaxed, in the same magnetic order, the pressure changes by +0.82 and −0.68 GPa, which is a bulk modulus of 37.4 GPa. Each 1% of volume changes a by 0.32%, b by 0.22% and c by 0.46%, and the angles too.", "The r²SCAN gap changes by +2 meV when squeezed and by −9 meV when stretched, so dE/d ln V is −0.29 eV and dE/dP is 7.6 meV per GPa. The two sides differ, so that slope is rough.", "The least direct gap changes by +15 meV when squeezed and by −21 meV when stretched, so its dE/d ln V is −0.92 eV and its dE/dP is 24.6 meV per GPa.", "The integral of the spin density's size, which is 0.33 μB per atom, changes by −0.14% when squeezed and by +0.13% when stretched, so d ln m/d ln V is 0.07.", "A slope of under 1 eV in the volume is within the method's error, so even its sign is unsure.", "Spin–orbit coupling closes the gap in r²SCAN, so these values, which leave it out, may be far off."]}, "run_times": {"this_property": ["r²SCAN relaxation in a fixed cell, 9 runs (24 atoms, 80 k-points, spin-polarised): from 52 s (4 steps) to 2.1 min (6 steps) on 16 vCPUs (AMD EPYC), summing to 12 min.", "r²SCAN single point with band energies, 3 runs (24 atoms, 80 k-points, bands at 31 k-points, spin-polarised): 30 to 42 s each on 16 vCPUs (AMD EPYC), summing to 1.8 min.", "Together these used 3.7 vCPU-hours."]}}